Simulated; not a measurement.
{"film": "amorphous In–Zn oxide (In:Zn = 5:1)", "defect": "one added H", "method": "Plane-wave PAW DFT in VASP 6.6.1, with the potentials In_d, Ga_d_GW, Zn, O and H, at 450 eV, in a periodic amorphous cell of about 72 metal atoms, made self-consistent at the one k-point (¼, ¼, ¼). Each run begins with a rough one in PBEsol, which in a charged cell gives a BRMIX warning, as it starts from neutral atoms. Every run is a single point at a structure that r²SCAN relaxed in our DFT code, in a cell that a learned potential had quenched. A defect's structure is a minimum from a search about one site. It needn't be the lowest there, nor its charge the stable one. The cell has one defect for about 100 O, and a uniform background cancels any charge. Its O are matched to the perfect film's by the least movement, which also names any vacant site, and a distance from the defect is from the nearest of that site and its H. r²SCAN and LAK are meta-GGAs, and HSE06 is a screened hybrid. A quadrupole coupling, as NMR sees it, is C_Q = eQV_zz/h, where V_zz is the largest principal value in size of the electric field gradient at the nucleus, with the atoms at rest and no spin. η is that tensor's asymmetry, from 0 to 1, and near 1 the sign of C_Q means little. Q is 2.85783 for ²H, −25.58 for ¹⁷O, 772 for ¹¹⁵In, 107 for ⁷¹Ga and 122 for ⁶⁷Zn, in mb (Pyykkö, Mol. Phys. 116, 1328, 2018), the last good to 8%. The cores are frozen, so their polarisation is left out. The atoms described are any H, any hydroxyl's O, the nearest metal to any H on metal and, where electrons are trapped, the nearby metal or pair of metals whose spheres gain most s electrons in r²SCAN. Beside an H, those must also match the metals that hold the electrons in our DFT code. If that leaves no O or no metal, the most changed one is added, which is that within 4 Å whose 1s level the defect moves most, up or down. In, Ga and Zn count as bonded to O within 2.65, 2.35 and 2.5 Å, and to H within 2.45, 2.2 and 2.25, and H to O within 1.3.", "film's_making": "The film is modelled by 7 cubic, periodic and stoichiometric cells of 174 atoms, with no surface and no hydrogen of their own. A learned potential cooled each from a melt, at 30 K/ps from 1,900 to 700 K, at no pressure. Most compositions were cooled more slowly, but those like this one then tend to crystallise. 1 more of this film's cells was dropped for beginning to crystallise. r²SCAN relaxed the cells to zero pressure, though a cube keeps a shear stress of about 1 GPa, and aged them: it put a vacancy (neutral, and +2) or a proton at each O, or a hydride beside each metal atom, relaxed, undid that and relaxed again, and kept any form that was over 0.04 eV lower with no O–O or metal–metal bond. A wider search can still find lower ones. A sputtered or ALD film isn't made so, and its structure may differ.", "known_errors": "Against PySCF's r²SCAN with all electrons in 11 small molecules, the gradients at In, Ga and Zn were on average 10 to 12% too small with the usual potentials, and 2 to 4% with semicore ones, which free the next s and p shells. With either they were about 4% too small at O, and 3% too large at H. In four cells of amorphous InGaZnO₄, semicore potentials raised In's by 10%, Ga's by 9% and Zn's by 4%. No value here is corrected for that. In five defects' cells with the usual potentials, a cutoff of 600 eV or four k-points moved an element's in r²SCAN by under 1% on average. No larger cell was tried, and no second code has repeated a film.", "lab_check": "Against seven measured couplings of Zn, Ga and O in crystalline oxides and hydroxides, r²SCAN's median miss was 20%, which misses our bar of 15%, LAK's 20% and HSE06's 18%. r²SCAN's were 20 to 26% too small at three Ga, 43% at the one Zn, and up to 17% too large at three O. With semicore potentials, which we tried afterwards, its median miss was 18%. We found none at In or H, or in a film.", "series": "Quadrupole couplings: added H atoms in amorphous In–Zn oxide (In:Zn = 5:1)", "cell": {"name": "cell 6, site 158", "atoms_with_no_defect": "In60 Zn12 O102", "side_Å": 13.24, "film's_density_g/cm³": 6.63}, "charge": "−1", "hydrogen_is": "H on metal", "atoms_within_4_Å_of_the_defect_or_described_below,_by_their_numbers_in_this_cell,_xyz_in_Å": "H 174: 0.00 0.00 0.00; Zn 62: -1.22 -0.17 1.17; In 54: 1.72 -0.26 0.75; In 22: 0.46 0.28 -2.19; O 126: 0.61 -1.75 -1.45; O 156: -1.58 0.25 -1.77; O 131: 1.21 1.90 0.97; O 158: 0.04 -0.21 2.64; O 150: 2.44 0.49 -1.19; O 148: -2.10 -1.79 0.64; O 83: -2.17 1.49 1.11; O 130: 1.70 -2.20 1.44; In 57: -1.26 -2.65 -1.14; In 25: -0.61 3.14 1.13; In 33: -2.75 1.80 -0.95; O 161: 0.63 2.42 -2.48; In 55: 2.29 2.63 -0.78; Zn 61: 0.77 -1.89 3.23; O 149: 3.17 0.39 2.19; O 142: -1.73 3.55 -0.58", "about_this_form": ["This form came from a search for H on metal, which usually isn't the lowest at this charge: in r²SCAN a hydroxyl beside a metal–metal bond is often lower."], "nuclei": [{"nucleus": "²H of atom 174", "is": "an H on metal", "neighbours_(and_how_many_O_each_metal_has)": "Zn at 1.70 Å (3 O), In at 1.90 Å (5 O), In at 2.26 Å (5 O); nearest O at 2.35 and 2.39 Å", "C_Q_MHz": {"r²SCAN": -0.045, "LAK": -0.046, "HSE06": -0.047}, "η": {"r²SCAN": 0.82, "LAK": 0.81, "HSE06": 0.85}}, {"nucleus": "¹⁷O of atom 126", "is": "the most changed O within 4 Å", "neighbours_(and_how_many_O_each_metal_has)": "In at 2.08 Å (6 O), In at 2.09 Å (5 O), In at 2.17 Å (5 O)", "from_the_defect_Å": 2.35, "in_the_perfect_film": "In at 2.14 Å (5 O), In at 2.20 Å (5 O), In at 2.23 Å (6 O), In at 2.39 Å (6 O)", "moved_from_there_Å": 0.34, "in_the_perfect_film_in_r²SCAN": {"C_Q_MHz": 2.13, "η": 0.25}, "C_Q_MHz": {"r²SCAN": -2.67, "LAK": -2.57, "HSE06": 2.83}, "η": {"r²SCAN": 0.95, "LAK": 0.84, "HSE06": 0.97}}, {"nucleus": "⁶⁷Zn of atom 62", "is": "the nearest metal to an H on metal", "neighbours": "O at 1.92, 1.92 and 1.93 Å; H at 1.70 Å; nearest metal In at 2.97 Å", "from_the_defect_Å": 1.7, "in_the_perfect_film": "O at 1.87, 1.90, 1.91 and 2.20 Å; nearest metal In at 3.08 Å", "moved_from_there_Å": 0.68, "in_the_perfect_film_in_r²SCAN": {"C_Q_MHz": 39.0, "η": 0.07}, "C_Q_MHz": {"r²SCAN": 19.3, "LAK": 19.1, "HSE06": 19.1}, "η": {"r²SCAN": 0.25, "LAK": 0.26, "HSE06": 0.26}}], "other_atoms_within_4_Å": {"columns": "the atom (and its neighbours), its distance from the defect in Å, C_Q in MHz in the perfect film in r²SCAN, the same here in r²SCAN, LAK and HSE06, and η here in r²SCAN", "rows": ["In 54 (5 O and 1 H, was 6 O) 1.90 -293 258 258 270 0.56", "In 22 (5 O and 1 H, was 5 O) 2.26 241 192 190 202 0.27", "O 156 (In3) 2.39 3.52 3.94 3.62 4.18 0.48", "O 131 (In4) 2.45 1.86 2.51 2.44 2.58 0.46", "O 158 (In2Zn2, was InZn2) 2.65 4.11 3.79 3.51 3.98 0.40", "O 150 (In4) 2.76 -1.51 -1.06 -0.97 -1.17 0.19", "O 148 (In3Zn) 2.83 -2.37 -1.68 -1.68 -1.73 0.33", "O 83 (In3Zn) 2.86 0.72 1.36 1.30 1.37 0.33", "O 130 (In2Zn2) 3.13 -2.88 -3.15 -2.87 -3.40 0.71", "In 57 (5 O) 3.15 -154 146 144 154 0.58", "In 25 (6 O) 3.39 -291 -268 -265 -281 0.42", "In 33 (5 O) 3.42 119 133 132 141 0.60", "O 161 (In3Zn) 3.52 3.28 3.32 3.12 3.42 0.69", "In 55 (6 O) 3.57 173 168 168 177 0.68", "Zn 61 (4 O) 3.82 18.6 20.7 21.2 21.2 0.43", "O 149 (In4) 3.87 2.53 2.11 1.94 2.29 0.47", "O 142 (In3) 3.99 2.35 2.32 2.01 2.59 0.75"]}, "run_times": ["r²SCAN ground state, with core levels and field gradients, in VASP, 2 runs (174 to 175 atoms): 404 to 717 s each on 16 vCPUs (AMD EPYC, Intel Xeon).", "LAK ground state, with core levels and field gradients, in VASP (175 atoms): 729 s on 16 vCPUs (Intel Xeon).", "HSE06 ground state, with core levels and field gradients, in VASP (175 atoms): 3,335 s on 16 vCPUs (AMD EPYC)."]}